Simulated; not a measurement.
{"property": "capture of carriers at a defect's level", "host": "Hf₀.₅Zr₀.₅O₂ in hafnia's polar orthorhombic form, with Hf and Zr in alternate (001) planes", "formula": "HfZrO4", "space_group": "Pc", "defect": "Al on a site of Zr next to Si on a site of Hf", "symbol": "Al_Zr–Si_Hf", "level": "(-2/-3)", "series": ["Capture at the levels of Al_Zr–Si_Hf in Hf₀.₅Zr₀.₅O₂ in hafnia's polar orthorhombic form, with Hf and Zr in alternate (001) planes", "Capture at the (-2/-3) level of Al_Zr in Hf₀.₅Zr₀.₅O₂ in hafnia's polar orthorhombic form, with Hf and Zr in alternate (001) planes, alone and with a neighbouring defect", "Capture at the (-2/-3) level of Si_Hf in Hf₀.₅Zr₀.₅O₂ in hafnia's polar orthorhombic form, with Hf and Zr in alternate (001) planes, alone and with a neighbouring defect"], "method": "Every value is calculated by DFT, and not measured, in our plane-wave PAW DFT code. Each is under its method's name: the screened hybrid HSE06; DD-r²SCAN, which is r²SCAN with a share of 1/ε∞ = 0.205 of unscreened exact exchange; the middle-range hybrid HISS; or plain r²SCAN, whose gap is too narrow. The cell has 144 sites, on r²SCAN's lattice, with one mean-value k-point and smooth cutoffs centred on 510 eV (HSE06 and HISS) and 540 eV (DD-r²SCAN and r²SCAN). Each charge's start came from a search of many sites, shapes and spins in r²SCAN and HSE06, on an earlier build. HSE06 relaxed those starts. To find two states that a downhill path joins, one charge's structure is then given the other charge and relaxed. Each method relaxed both states at those spins, and followed each along the line through the minima, with closed shells kept unpolarised. Lower electronic states were searched for at both minima's structures, and not at the other points. The points take a looser SCF tolerance than the default, which moved a test's energy by under 0.2 meV. Where the carrier leaves its orbital on the defect, the difference of the two curves is extended as a straight line. Levels have Kumagai and Oba's correction (Phys. Rev. B 89, 195205), and count from that method's own band edges. The ions beyond the cell are added, as a second vibration that a point charge displaces, to the relaxation energies, Huang–Rhys factors, light, barriers and cross-sections. Cross-sections follow Alkauskas, Yan and Van de Walle (Phys. Rev. B 90, 075202), on each method's anharmonic curves. All take HSE06's electron–phonon coupling with the bands within 26 meV of the edge, uncorrected for the cell's charge, and a point charge's Sommerfeld factor at HSE06's harmonic mean mass. That analysis is by our own code. There is no spin–orbit coupling, dispersion term, vibrational entropy or narrowing of the gap by vibrations.", "lab_check": {"result": "This kind missed most of the marks that were set before it was compared with measurements. Only its levels passed. The figures are HSE06's, mostly for Si, Ge and GaN, and no gate oxide or silicon nitride was checked.", "levels": "Passed in HSE06 and DD-r²SCAN, and missed in the other two. 55 of 57 were found, and missed by 0.13 eV on average (10% of the gap), and by up to 0.67. DD-r²SCAN's missed by 0.13, HISS's by 0.18 and r²SCAN's by 0.28. Differences within a host missed by 0.14 eV, which is 90% of their mean size, though those over 0.2 eV had the right sign in 93% of pairs. The only three in oxides (Ga₂O₃ and ZnO) were all about 0.4 eV too shallow (34 to 71% of their depth). HSE06's gaps of GaN and AlN are 8% too narrow, and the other hybrids' 5 to 16% too wide. Oxides' gaps may be further off.", "relaxation_energies": "Missed. 20 were too large by 0.17 eV on average (53% of the measured mean), as an offset and not a factor, and the other hybrids' were larger still. In GaN about 0.07 eV of that comes from how the measured ones are defined. Changes within a host were good to 28%, and those over 0.1 eV had the right sign in 96% of pairs. Ten phonon energies were 37% too low, largely as they leave out the ions beyond the cell.", "light": "Missed. All 16 energies were too low, by 0.45 eV on average (17%; DD-r²SCAN's missed by 12% and HISS's by 11%) and by up to 1.3 in ZnO, though changes over 0.2 eV within a host all had the right sign. Ten widths in GaN were within 11% on average, but their order was unreliable.", "cross_sections": "Missed badly. 30 of 44 got a value. The 16 that release under three times their relaxation energy were off by a median factor of 10, and by up to 10⁵. The other 14 were off by a median factor of about 6,000, and by up to 10¹⁰ or more, nearly all too low, as were all 7 at attractive centres.", "barriers": "Missed. The cross-sections' own had a value for only 11, which missed by 0.02 eV on average, or as much as their size. Of the 16 classical barriers on the curves, 8 were under 0.1 eV, and the rest were 0.12 to 2.3 eV. So a high barrier or a small cross-section here doesn't show that the real capture is slow."}, "known_error": "A random sample, of 69 levels of 25 defects, was repeated in HSE06 in a cell about twice as large, at one k-point. In gaps over 2 eV the levels moved by 0.3% of the gap on average, the relaxation energies by 1.5% of their mean and the barriers by 5% of theirs. In narrower gaps those were 1.3%, 7% and 27%, the last mostly in a few cases. Cross-sections typically moved under twofold, but at worst by over 10⁵ (in Ge). By the later, fuller set of those repeats, about one in nine distances between the minima, and one in seven Huang–Rhys factors, moved by 10% or more. Searching 26 crossings in all coordinates changed their barriers by about 20% of their mean, and lowered 5 by over 0.1 eV. In a small cell, VASP's HSE06 repeated 172 sums of the two relaxation energies to 0.3% of their mean in the wider gaps, and to 0.5% in the narrower. In one more it ended in another electronic state, and was 55% higher. A barrier that rests on an extended curve is rough. Searching 61 defects again, with three times the random moves, found a lower state at 7 of their 183 stable charges (4%).", "definitions": "Q is the mass-weighted distance along the straight line from the higher charge's minimum (x = 0) to the lower's (x = 1). A charge's relaxation energy is its energy at the other's structure above its own minimum. Its phonon energy is from the cell's curvature along Q about that minimum, and its Huang–Rhys factor counts the phonons in its relaxation. A barrier on the curves is the least classical energy at which the two states meet, with the carrier at its band's edge. Tunnelling or a crossing off the line can make a real activation energy far lower, and a repulsive centre's field adds to it. Marcus's is (released − λ)²/4λ, for the mean relaxation energy λ, where the two are within twofold. A capture is inverted if it releases more than the final charge's relaxation energy. Light's energies are vertical ones, between the level and that band's edge. They're given where they lie in the gap and both charges keep the carrier on the defect, and don't show that it glows. A width is at half height, for a Gaussian. It takes one vibration along the line for all those in the cell, and so is narrower than they would give wherever soft and stiff ones both take part. A cross-section is for direct capture by many phonons alone, into one final structure, and is the coefficient over √(3kT/m), with the density-of-states mass. It leaves out capture through excited or hydrogen-like states, other vibrations, Auger capture and light, so a real one can be far larger. The carrier is taken to be in its band, though many oxides trap holes by themselves. A host's atom between the sites, with an empty site beside it, has sometimes just swung aside by about 1 Å, with its bonds whole. A small v is a vacancy.", "notes_with_values_in_HSE06_unless_they_name_another_method": ["In this host HSE06 traps a hole with no defect, about 0.35 eV from its band's edge. So a defect binds one only by as much as its level is deeper than that.", "Some of these results are doubtful; see the notes after them."], "band_gap_eV": {"HSE06": 5.62, "DD-r²SCAN": 6.33, "HISS": 6.49, "r²SCAN": 4.47}, "level_above_valence_band_eV": {"HSE06": 5.28, "DD-r²SCAN": 5.88, "HISS": 6.12, "r²SCAN": 4.59}, "distance_between_the_minima_u½Å": {"HSE06": 2.12, "DD-r²SCAN": 2.14, "HISS": 2.16, "r²SCAN": 1.95}, "longest_move_of_an_atom_Å": {"HSE06": 0.17, "DD-r²SCAN": 0.17, "HISS": 0.18, "r²SCAN": 0.16}, "part_of_each_relaxation_energy_from_ions_beyond_the_cell_eV": 0.29, "states": [{"charge": -2, "net_spin_μB": 1, "structure_in_HSE06": "One Al lies 0.31 Å from a 7-fold site of Zr, with 6 O at 1.90 to 2.03 Å. One Si lies 0.79 Å from a 7-fold site of Hf, with 3 O at 1.66 to 1.70 Å. Those two atoms are 3.26 Å apart.", "relaxation_energy_eV": {"HSE06": 1.32, "DD-r²SCAN": 1.36, "HISS": 1.46, "r²SCAN": 1.09}, "phonon_energy_meV": {"HSE06": 45, "DD-r²SCAN": 45, "HISS": 47, "r²SCAN": 42}, "Huang_Rhys_factor": {"HSE06": 26.0, "DD-r²SCAN": 27.0, "HISS": 28.0, "r²SCAN": 22.0}}, {"charge": -3, "net_spin_μB": 0, "structure_in_HSE06": "One Al lies on a 7-fold site of Zr, with 6 O at 1.90 to 2.10 Å. One Si lies 0.63 Å from a 7-fold site of Hf, with 3 O at 1.74 to 1.85 Å. Those two atoms are 3.33 Å apart.", "relaxation_energy_eV": {"HSE06": 0.96, "DD-r²SCAN": 0.99, "HISS": 1.13, "r²SCAN": 0.69}, "phonon_energy_meV": {"HSE06": 39, "DD-r²SCAN": 39, "HISS": 42, "r²SCAN": 34}, "Huang_Rhys_factor": {"HSE06": 21.0, "DD-r²SCAN": 21.0, "HISS": 24.0, "r²SCAN": 15.0}}], "electron_capture": {"reaction": "Al_Zr–Si_Hf(-2) + e⁻ → Al_Zr–Si_Hf(-3)", "centre": "repulsive", "energy_released_eV": {"HSE06": 0.34, "DD-r²SCAN": 0.45, "HISS": 0.38, "r²SCAN": -0.12}, "Marcus's_barrier_eV": {"HSE06": 0.14, "DD-r²SCAN": 0.11, "HISS": 0.16, "r²SCAN": 0.29}, "absorbed_light_that_frees_the_carrier_eV": {"HSE06": 1.66, "DD-r²SCAN": 1.81, "HISS": 1.84, "r²SCAN": 0.97}, "direct_multiphonon_cross_section_at_300_K_cm²": {"HSE06": 5.2e-20, "DD-r²SCAN": 2e-19, "HISS": 1.6e-20, "r²SCAN": 4.7e-23}, "its_range_among_the_hybrids_in_decades": 1.1, "in_HSE06": {"coupling_eV_per_u½Å": 0.033, "coupling_taken_at": "Al_Zr–Si_Hf(-3)", "Sommerfeld_factor_at_300_K": 0.0004, "coefficient_at_300_K_cm³_per_s": 4.5e-13, "cross_section_cm²": {"150 K": 1.1e-21, "450 K": 4e-19}, "its_activation_energy_near_300_K_eV": 0.14}}, "hole_capture": {"reaction": "Al_Zr–Si_Hf(-3) + h⁺ → Al_Zr–Si_Hf(-2)", "centre": "attractive", "energy_released_eV": {"HSE06": 5.28, "DD-r²SCAN": 5.88, "HISS": 6.12, "r²SCAN": 4.59}, "barrier_rests_on_an_extended_curve_in": "r²SCAN", "barrier_on_the_curves_eV": {"HSE06": "over 2.5", "DD-r²SCAN": "over 2.5", "HISS": "over 2.5"}, "Marcus's_barrier_eV": {"HSE06": "over 2.5", "DD-r²SCAN": "over 2.5", "HISS": "over 2.5", "r²SCAN": "over 2.5"}, "emitted_light_eV": {"HSE06": 3.96, "DD-r²SCAN": 4.52, "HISS": 4.65, "r²SCAN": 3.5}, "its_width_at_0_K_eV": {"HSE06": 0.63, "DD-r²SCAN": 0.64, "HISS": 0.66, "r²SCAN": 0.6}, "doubts_on_the_cross_section": "In HSE06 the capture releases over three times its relaxation energy, where one vibration gives far too little, and other routes usually take over. An attractive centre often captures much faster through its hydrogen-like states.", "direct_multiphonon_cross_section_at_300_K_cm²": {"HSE06": "under 1e-24", "DD-r²SCAN": "under 1e-24", "HISS": "under 1e-24", "r²SCAN": "under 1e-24"}, "in_HSE06": {"coupling_eV_per_u½Å": 0.0095, "coupling_taken_at": "Al_Zr–Si_Hf(-3)", "Sommerfeld_factor_at_300_K": 27.0}}, "agreement_between_methods": {"the_level_lies": {"in the gap's upper half": "HSE06, DD-r²SCAN and HISS", "outside the gap": "r²SCAN"}, "the_lower_barrier_on_the_curves_is": {"the electron's": "HSE06, DD-r²SCAN, HISS and r²SCAN"}, "the_electron's_capture_is": {"not inverted": "HSE06, DD-r²SCAN, HISS and r²SCAN"}, "the_hole's_capture_is": {"inverted": "HSE06, DD-r²SCAN, HISS and r²SCAN"}, "range_of_λ_among_the_hybrids_as_percent_of_its_mean": 14}, "atoms_in_HSE06": {"orbital_that_takes_the_carrier": "By Löwdin's projections at x = 0.5 and one k-point, which can make like atoms differ, it has 60% on Si1 (mostly s), and 3% on the half of the atoms that is furthest from the defect.", "bonds_and_near_distances_that_change_most_Å_from_-2_to_-3": ["O3–Si1 1.703 → 1.850", "O2–Si1 1.679 → 1.824", "Zr3–O3 2.295 → 2.186", "Zr1–O2 2.371 → 2.267", "Zr2–O1 2.221 → 2.127", "O1–Si1 1.661 → 1.740"], "columns": "atom | place at x = 0, in Å from the defect's middle | move to x = 1, in Å | moments at x = 0 and 1, in μB | Bader charges likewise", "nearest_atoms": ["Al1 | -0.39 0.96 1.26 | 0.04 -0.04 -0.03 | 0.01 0.00 | 2.59 2.58", "Si1 | 0.39 -0.96 -1.26 | -0.08 -0.13 -0.09 | 0.55 0.00 | 2.52 1.84", "O1 | -0.62 0.05 -2.10 | 0.04 0.14 -0.02 | 0.07 0.00 | -1.55 -1.53", "O2 | 0.66 -0.37 0.29 | 0.05 0.00 -0.01 | 0.05 0.00 | -1.64 -1.62", "O3 | 1.86 -0.65 -2.07 | 0.04 0.04 -0.10 | 0.05 0.00 | -1.55 -1.51", "O4 | -0.72 0.00 2.86 | 0.00 0.00 -0.01 | 0.00 0.00 | -1.48 -1.48", "O5 | -1.94 0.05 0.46 | 0.02 -0.01 -0.02 | 0.00 0.00 | -1.44 -1.45", "O6 | 1.08 1.95 2.18 | 0.01 0.00 0.00 | 0.00 0.00 | -1.47 -1.47", "O7 | -1.06 2.27 -0.12 | 0.00 0.01 0.01 | 0.00 0.00 | -1.47 -1.47", "O8 | -1.45 2.31 2.34 | 0.00 0.01 0.00 | 0.00 0.00 | -1.45 -1.44", "O9 | 1.49 -3.02 -0.12 | 0.03 -0.10 0.05 | 0.04 0.00 | -1.35 -1.34", "O10 | -1.33 -2.71 -0.14 | -0.05 -0.07 0.06 | 0.04 0.00 | -1.33 -1.32", "Zr1 | 2.47 -1.67 1.08 | -0.06 0.02 -0.03 | 0.01 0.00 | 2.72 2.71", "Zr2 | -0.13 1.02 -4.04 | -0.01 0.00 0.01 | 0.01 0.00 | 2.73 2.71", "Zr3 | 2.45 -1.75 -4.00 | -0.01 0.02 0.03 | 0.01 0.00 | 2.74 2.74"]}, "curves_in_HSE06": {"columns": "x | Q in u½Å | the cell's energy in eV above its own minimum, of Al_Zr–Si_Hf(-2) | of Al_Zr–Si_Hf(-3). Brackets mark a point that the curve leaves out, as one charge's electrons are changing their state there or before it, and a dash one that wasn't obtained.", "points": ["-1.63 | -3.45 | 2.352 | –", "-1.14 | -2.42 | 1.365 | (2.238)", "-0.74 | -1.57 | 0.597 | (1.645)", "-0.36 | -0.77 | 0.143 | (1.122)", "0.00 | 0.00 | 0.000 | 0.670", "0.25 | 0.53 | 0.067 | 0.402", "0.50 | 1.06 | 0.266 | 0.189", "0.75 | 1.59 | 0.589 | 0.049", "1.00 | 2.12 | 1.031 | 0.000", "1.43 | 3.02 | 2.031 | 0.151", "1.84 | 3.91 | 3.288 | 0.601", "2.29 | 4.85 | 4.857 | 1.393", "2.77 | 5.87 | 6.761 | 2.586"]}, "host_crystal": {"primitive_cell_Å": ["0.0000 5.0511 0.0000", "-0.0077 0.0000 5.0781", "5.2654 0.0000 -0.0080"], "supercell_matrix": [[-2, 1, -1], [1, -2, -1], [-1, -2, 1]], "nearest_image_Å": 12.5, "means_over_directions_in_r²SCAN": {"optical_permittivity": 4.88, "static_permittivity": 23.6, "mean_longitudinal_optical_phonon_meV": 83}, "masses_of_one_band_and_valley_in_HSE06": {"electron": {"density_of_states": 1.8, "harmonic_mean": 1.8}, "hole": {"density_of_states": 2.5, "harmonic_mean": 1.7}}}, "notes_on_the_results": {"notes_with_values_in_HSE06_unless_they_name_another_method": ["At the other charge's structure Al_Zr–Si_Hf(-3) has a lower electronic state than the one whose values are given: by 0.06 eV in HSE06 (net spin 0 μB), 0.19 eV in DD-r²SCAN (net spin 0 μB), 0.17 eV in HISS (net spin 0 μB) and 0.17 eV in r²SCAN (net spin 0 μB).", "In the search for starts this pair at -3 lay above its separated parts at every Fermi level, so there it isn't bound, and would last only while they can't move.", "When the lowest Al_Zr–Si_Hf(-3) was given a hole, it relaxed to a state 0.24 eV above the lowest Al_Zr–Si_Hf(-2).", "In r²SCAN the level lies outside the gap, so one of the two charges would give up its carrier to a band."]}, "run_times": ["HSE06 relaxation and search for lower electronic states in our DFT code, 4 runs (144 atoms): 27 to 31 s each on one H100.", "HSE06 in our DFT code: both charges' relaxations, the points of both curves, and the searches for lower electronic states (144 atoms): 222 s on one H100.", "HSE06 relaxation of the perfect supercell, and band edges in the primitive cell, in our DFT code (144 atoms): 24 s on one H200.", "HSE06 electron–phonon couplings with the band edges in our DFT code (144 atoms): 60 s on one H100.", "DD-r²SCAN in our DFT code: both charges' relaxations, the points of both curves, and the searches for lower electronic states (144 atoms): 285 s on one H100.", "DD-r²SCAN relaxation of the perfect supercell, and band edges in the primitive cell, in our DFT code (144 atoms): 24 s on one H200.", "HISS in our DFT code: both charges' relaxations, the points of both curves, and the searches for lower electronic states (144 atoms): 284 s on one H100.", "HISS relaxation of the perfect supercell, and band edges in the primitive cell, in our DFT code (144 atoms): 34 s on one H200.", "r²SCAN in our DFT code: both charges' relaxations, the points of both curves, and the searches for lower electronic states (144 atoms): 1,166 s on 32 vCPUs (Intel Xeon 6975P-C).", "r²SCAN relaxation of the perfect supercell, and band edges in the primitive cell, in our DFT code (144 atoms): 17 s on 32 vCPUs (AMD EPYC)."]}